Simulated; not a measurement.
{"title": "First ligand exchange, on hydroxylated α-Al₂O₃(0001), with 15.3 bridging OH per nm²: Y(MeCp)₃ binds at O–H and loses MeCp as MeCpH", "sort": "first ligand exchange", "process": "Steps of this sort occur in a precursor's half-cycle of atomic layer deposition. These molecules and this surface are one of many combinations that were calculated for comparison, and need not be a working process.", "equation": "O–H* + Y(MeCp)₃ → O–Y(MeCp)₂* + MeCpH", "notation": "A star marks what is bound to the surface. MeCp is methylcyclopentadienyl.", "surface": "hydroxylated α-Al₂O₃(0001), with 15.3 bridging OH per nm²", "molecules": ["Y(MeCp)₃, tris(methylcyclopentadienyl)yttrium", "MeCpH, 1-methylcyclopentadiene"], "series": [{"series": "on several surfaces: Y(MeCp)₃ binds at X–H and loses MeCp as MeCpH", "what_changes": "the surface", "here": "hydroxylated α-Al₂O₃(0001), with 15.3 bridging OH per nm²"}, {"series": "on hydroxylated α-Al₂O₃(0001), with 15.3 bridging OH per nm²: YL₃ binds at O–H and loses L as HL", "what_changes": "the ligand L", "here": "MeCp"}], "method": {"slab": "The slab was cut from the bulk crystal, with 4 Al–O₃–Al layers, of which the lowest is held. Each outer Al was replaced by three H. Its back is bare and relaxed. The cell has r²SCAN+rVV10's own lattice constants. For this record DFT relaxed all but the 35 held atoms of the slab's 154 (Al₄₉H₂₁O₈₄), in a periodic cell of 12.58 by 12.58 Å at 120° (1.37 nm²) that is 27.5 Å high. Any DFT that went into making the slab beforehand, as for its lattice constants, was done in our DFT code, another plane-wave PAW code.", "dft": "Plane-wave PAW DFT in VASP 6.6.1, with a cutoff of 500 eV, the Γ point alone, Gaussian smearing of 0.01 eV and a dipole correction. Each gas is one molecule in a box, at the same cutoff. The PAW datasets are VASP's Al, C_GW_new, H_GW, O_GW_new and Y_sv, whose projectors are applied in real space on slabs. Structures were converged on r²SCAN+rVV10's own forces, to 0.03 eV/Å unless a doubt says otherwise, by our optimiser, in which a learned potential only chooses the next point. Each energy is then a single point from a fresh start, with its total moment held at a whole number. Where a closed shell on a slab had orbitals that polarise easily, or a narrow gap, a start with opposed moments was tried too, and a triplet if that won, if the gap was narrow or, in r²SCAN+rVV10, if one atom had filled and empty levels close together. A molecule with a small gap was tried at other total moments. Other methods began from r²SCAN+rVV10's moments, and on a slab kept an open shell's total. The lowest state is given, and that search can miss a lower one. The values in HSE06-D3(BJ), rev-vdW-DF2 and RPBE are such single points on r²SCAN+rVV10's structures, and not those methods' own minima or saddles. RPBE has no dispersion term, so can put a state that dispersion binds, as it does a large adsorbed molecule, far too high. Short launches in RPBE start each run, seed its spins, and print the charges of r²SCAN+rVV10's orbitals, which they then hold still. Their energies and forces, of which VASP can warn, aren't used.", "search": "Paths were searched with the potential PET-MAD (PET-MAD-S 1.6, learned from r²SCAN without spin), with D3(BJ) added. From 28 choices of reacting atoms it relaxed 249 poses with the bonds half made, tried to climb from 34 of them to saddles, and drove the bonds from 20 other starts, and found 45 paths, repeats included. The choices were of these sorts: at an OH bonded to two Al, with that group's own hydrogen; at an OH bonded to two Al, with the proton of a neighbour, an OH bonded to two Al; at an OH bonded to two Al, with that group's own hydrogen, from a start that also touches an OH bonded to two Al. A second learned potential made 192 further searches for saddles and relaxed 200 poses of the adsorbed gas. 7 of the lowest paths were then tried in DFT. The record gives one that runs downhill from the gas if there is one, and otherwise the lowest, preferring those without side reactions. Each saddle has a negative curvature in DFT, and was followed down on both sides. A lower path, or another reaction altogether, may exist. Any barrier between the gas and the path's start wasn't searched for in DFT.", "zero_point_terms": "They are harmonic, from the vibrations of 18 atoms at and around the reacting bonds, with all the others held. Each is for r²SCAN+rVV10's own states, and needn't suit a method whose value is between others. None is given for a value whose free molecule isn't wholly among those atoms. DFT's are from central differences of 0.03 Å, which soften the turning of an X–H, so that a free H₂'s or HF's reads up to about 200i cm⁻¹. "}, "known_errors": ["This sort of step missed our check against measurements. Against 4 measured apparent activation energies, of silanes with silica's OH and of water with Al–CH₃, with zero-point terms added, r²SCAN+rVV10 was off by 0.27 eV on average (31% of their mean size), and too low in 2. On the same structures the error was 0.26 eV (30%) in HSE06-D3(BJ), 0.28 eV (33%) in rev-vdW-DF2, 0.48 eV (56%) in RPBE. Of 5 differences over 0.3 eV between those cases, r²SCAN+rVV10 had the right sign in 3, and was off by 0.45 eV (55%) on average. One reference was measured in supercritical CO₂, and one is our slope through two measured rates. No barrier of a metal precursor, or on a nitride, was checked. As a rough test of energies, one molecule's ligand exchanges in r²SCAN+rVV10 released this share of a whole cycle's measured heat, which includes the film's condensation: 72% for Al₂O₃. These checks, and any counts of repeated searches, are from calculations in our DFT code, another code. On our DFT code's structures for 81 cases, VASP's barriers and energies differed from that code's by a mean 0.016 eV in r²SCAN+rVV10 (1.4% of their mean size), by 0.009 eV or less in HSE06-D3(BJ) and RPBE (under 1%), and by 0.031 eV in rev-vdW-DF2 (3%). In the 38 quickest of 64 cases that were repeated whole, r²SCAN+rVV10's values differed by a median 0.013 eV (1%). But three of those searches ended with another path or site, and had values up to fourfold, or 1.5 eV, apart.", "In 97 random steps of this kind, searched with one potential, a second search with twice the tries found a path more than 0.1 eV lower, or one with no barrier, in 16, where barriers averaged 0.9 eV. Three slower ones hadn't ended, and neither search can find a mechanism that wasn't among its routes.", "In our DFT code, a finer k-mesh moved barriers and reaction energies by under 0.01 eV on average (under 1%), and by 0.17 eV at most.", "Energies are electronic ones, extrapolated to no smearing, with no zero-point, thermal or entropy terms and no spin–orbit coupling. They hold for this slab and coverage, and the slab's size wasn't varied for this case."], "reacting_bonds": {"site_and_mechanism": "at an OH bonded to two Al, with the proton of a neighbour, an OH bonded to two Al", "bonds_to_form": ["H134–C169", "Y155–O128"], "bonds_to_break": ["O113–H134"], "bonds_free_to_break_or_stay": ["Y155–C169", "Y155–C170", "Y155–C172", "Y155–C173", "Y155–C174"]}, "outcome": "One saddle was found on the path.", "values": [{"quantity": "barrier", "definition": "The energy of the saddle less that of the adsorbed complex. The path itself starts 0.07 eV above the latter, and no barrier between those two was calculated.", "eV": {"r²SCAN+rVV10": 1.35, "HSE06-D3(BJ)": 1.53, "rev-vdW-DF2": 1.22, "RPBE": 1.01}, "agreement": "The slab's 3 methods with dispersion span 0.31 eV, or 23% of r²SCAN+rVV10's value.", "zero_point_term_to_add_eV": {"r²SCAN+rVV10": -0.17}}, {"quantity": "saddle's energy from the gas", "definition": "The energy of the saddle less that of the reactants apart. It's negative where the saddle lies below the gas's level.", "eV": {"r²SCAN+rVV10": 0.31, "HSE06-D3(BJ)": 0.24, "rev-vdW-DF2": 0.34, "RPBE": 2.54}, "agreement": "The slab's 3 methods with dispersion agree on the sign, and span 0.10 eV, or 32% of r²SCAN+rVV10's value. RPBE, without dispersion, has the same sign as r²SCAN+rVV10."}, {"quantity": "reverse barrier", "definition": "The energy of the saddle less that of the path's end.", "eV": {"r²SCAN+rVV10": 0.84, "HSE06-D3(BJ)": 1.07, "rev-vdW-DF2": 0.82, "RPBE": 1.31}, "agreement": "The slab's 3 methods with dispersion span 0.25 eV, or 30% of r²SCAN+rVV10's value.", "zero_point_term_to_add_eV": {"r²SCAN+rVV10": -0.15}}, {"quantity": "largest rise", "definition": "Each method's own largest rise from one state to a later one, between the reactants and the products, among the states that it calculated. In r²SCAN+rVV10 it's from the adsorbed complex to the saddle.", "eV": {"r²SCAN+rVV10": 1.35, "HSE06-D3(BJ)": 1.53, "rev-vdW-DF2": 1.22, "RPBE": 2.54}, "agreement": "The slab's 3 methods with dispersion span 0.31 eV, or 23% of r²SCAN+rVV10's value.", "zero_point_term_to_add_eV": {"r²SCAN+rVV10": -0.17}}, {"quantity": "adsorption energy", "definition": "The energy of the adsorbed complex less that of the reactants apart. It's negative where the gas binds, before it reacts. In that state a ligand has slipped on its centre (Y155–C169, Y155–C170, Y155–C172, Y155–C182, Y155–C183, Y155–C186 and Y155–C187 parted). Only places near the reacting sites were searched.", "eV": {"r²SCAN+rVV10": -1.04, "HSE06-D3(BJ)": -1.29, "rev-vdW-DF2": -0.88, "RPBE": 1.53}, "agreement": "The slab's 3 methods with dispersion agree on the sign, and span 0.41 eV, or 39% of r²SCAN+rVV10's value. RPBE, without dispersion, has the opposite sign to r²SCAN+rVV10."}, {"quantity": "reaction energy", "definition": "The energy of the products apart less that of the reactants apart. It's negative where the step releases energy. The surface after was relaxed from this path's end, and may not be in its lowest form.", "eV": {"r²SCAN+rVV10": -0.01, "HSE06-D3(BJ)": -0.26, "rev-vdW-DF2": -0.02, "RPBE": 0.88}, "agreement": "The slab's 3 methods with dispersion agree on the sign, and span 0.25 eV."}, {"quantity": "reaction energy to the lowest product found", "definition": "The same equation's energy, to the lowest product of a separate search over sites and conformers, which a learned potential proposed and DFT relaxed. No path to that product was calculated. This case's series take this value. Its route or site, before it relaxed: with the Y set on three O of the face's, in a search over the places beside its anchor. In it O121 is bonded to Al107, Al100 and Y155.", "eV": {"r²SCAN+rVV10": -0.6, "HSE06-D3(BJ)": -0.87, "rev-vdW-DF2": -0.57, "RPBE": 0.29}, "agreement": "The slab's 3 methods with dispersion agree on the sign, and span 0.30 eV, or 50% of r²SCAN+rVV10's value. RPBE, without dispersion, has the opposite sign to r²SCAN+rVV10."}, {"quantity": "reaction energy before anything leaves", "definition": "The energy of the path's end less that of the reactants apart.", "eV": {"r²SCAN+rVV10": -0.53, "HSE06-D3(BJ)": -0.83, "rev-vdW-DF2": -0.48, "RPBE": 1.22}, "agreement": "The slab's 3 methods with dispersion agree on the sign, and span 0.35 eV, or 66% of r²SCAN+rVV10's value. RPBE, without dispersion, has the opposite sign to r²SCAN+rVV10."}, {"quantity": "desorption energy of what leaves", "definition": "The energy of the products apart less that of the path's end. It includes the surface's relaxation afterwards, and no barrier to it was searched for.", "eV": {"r²SCAN+rVV10": 0.51, "HSE06-D3(BJ)": 0.57, "rev-vdW-DF2": 0.46, "RPBE": -0.35}, "agreement": "The slab's 3 methods with dispersion agree on the sign, and span 0.11 eV, or 22% of r²SCAN+rVV10's value. RPBE, without dispersion, has the opposite sign to r²SCAN+rVV10."}], "rate_constants": {"about": "log₁₀ of rates in s⁻¹ over one saddle at one site, by harmonic transition-state theory. Each takes its method's energies, and r²SCAN+rVV10's quantum vibrations of the atoms that the zero-point terms cover, with those under 50 cm⁻¹ raised to that. The spread is that of the methods with dispersion. It isn't the whole error, since tunnelling, other paths, anharmonic motion and the other atoms' entropy are left out. None is given where a barrier is too low for the theory, or from a molecule that the method binds by under 3kT. They haven't been checked against measurements, and aren't rates of growth or etching.", "tables": [{"of": "From the adsorbed complex over the saddle. The molecule can desorb instead, so this doesn't rank gases by how readily they react.", "rates": [{"celsius": 100, "log10_per_second": {"r²SCAN+rVV10": -3.1, "HSE06-D3(BJ)": -5.5, "rev-vdW-DF2": -1.4, "RPBE": null}, "spread_in_decades": 4.1}, {"celsius": 200, "log10_per_second": {"r²SCAN+rVV10": 0.3, "HSE06-D3(BJ)": -1.6, "rev-vdW-DF2": 1.7, "RPBE": null}, "spread_in_decades": 3.3}, {"celsius": 300, "log10_per_second": {"r²SCAN+rVV10": 2.5, "HSE06-D3(BJ)": 1.0, "rev-vdW-DF2": 3.7, "RPBE": null}, "spread_in_decades": 2.7}, {"celsius": 400, "log10_per_second": {"r²SCAN+rVV10": 4.1, "HSE06-D3(BJ)": 2.8, "rev-vdW-DF2": 5.1, "RPBE": null}, "spread_in_decades": 2.3}]}, {"of": "Backwards from the path's end over the saddle. The molecule can desorb instead, so this doesn't rank gases by how readily they react.", "rates": [{"celsius": 100, "log10_per_second": {"r²SCAN+rVV10": 3.0, "HSE06-D3(BJ)": -0.2, "rev-vdW-DF2": 3.3, "RPBE": null}, "spread_in_decades": 3.5}, {"celsius": 200, "log10_per_second": {"r²SCAN+rVV10": 5.0, "HSE06-D3(BJ)": 2.5, "rev-vdW-DF2": 5.2, "RPBE": null}, "spread_in_decades": 2.7}, {"celsius": 300, "log10_per_second": {"r²SCAN+rVV10": 6.3, "HSE06-D3(BJ)": 4.3, "rev-vdW-DF2": 6.5, "RPBE": null}, "spread_in_decades": 2.2}, {"celsius": 400, "log10_per_second": {"r²SCAN+rVV10": 7.3, "HSE06-D3(BJ)": 5.5, "rev-vdW-DF2": 7.4, "RPBE": null}, "spread_in_decades": 1.9}]}]}, "notes": ["HSE06-D3(BJ)'s exact exchange is on VASP's coarser grid (PRECFOCK = Fast). "], "states": {"about": "All of these are r²SCAN+rVV10's, unless a key names another method. An atom's number is its place in the cell, and a bonded neighbour is any atom within about 1.3 times the sum of the covalent radii, which at a saddle can be a mere contact. Energies count from the surface before the step, with any arriving gas far away. An imaginary wavenumber is from DFT's curvature along a direction that the optimiser's model gave, so its size is roughly a lower limit. Stiff vibrations are the harmonic ones above 1300 cm⁻¹, of the atoms around the reacting bonds alone. A slab's gap and edges are those of the whole thin slab at its k-points, surface states and underside included, so they aren't the material's own. Where a molecule has no bound empty level, its LUMO is a state of its box. The dipole is the whole cell's, and is positive where its positive end is on top. Bader's charges are from VASP's smooth valence density, in basins that critic2 found, and in tests lay up to 0.23 e from those of our DFT code (about 6% of Si's, and 10% of H's). Bader's charges are left out where their basins were doubtful, and on a slab with covalent bonds between like atoms, where their signs can mislead. Hirshfeld's are on another scale, and are usually several times smaller. ", "in_order": [{"state": "the surface before the step", "is": "a minimum", "lengths_Å": {"O113–H134": 0.96}, "stiff_vibrations_per_cm": [3584, 3807], "bonded_neighbours_Å": {"O113": "H134 0.96, Al109 1.83, Al99 1.94", "O128": "H151 0.97, Al109 1.82, Al100 1.92", "H134": "O113 0.96"}, "bader_charges_e": {"O113": -1.46, "O128": -1.52, "H134": 0.63}, "hirshfeld_charges_e": {"O113": -0.26, "O128": -0.3, "H134": 0.15}, "gap_eV": {"r²SCAN+rVV10": 4.96, "HSE06-D3(BJ)": 5.6}, "band_edges_from_the_vacuum_eV": {"r²SCAN+rVV10": {"highest_filled": -5.57, "lowest_empty": -0.6}, "HSE06-D3(BJ)": {"highest_filled": -6.36, "lowest_empty": -0.76}}, "dipole_e_Å": 0.85}, {"state": "the arriving gas", "is": "a molecule of YC₁₈H₂₁", "lengths_Å": {"Y155–C169": 2.72, "Y155–C170": 2.69, "Y155–C172": 2.66, "Y155–C173": 2.66, "Y155–C174": 2.68}, "stiff_vibrations_per_cm": [1378, 1413, 1444, 1521, 3191, 3201, 3212, 3221], "bonded_neighbours_Å": {"Y155": "15 C at 2.65 to 2.72", "C169": "H175 1.08, C174 1.41, C170 1.41, Y155 2.72", "C170": "C169 1.41, C172 1.42, C171 1.50, Y155 2.69", "C172": "H179 1.08, C173 1.41, C170 1.42, Y155 2.66", "C173": "H180 1.08, C172 1.41, C174 1.42, Y155 2.66", "C174": "H181 1.08, C169 1.41, C173 1.42, Y155 2.68"}, "hirshfeld_charges_e": {"C169": -0.1, "C170": -0.04, "C172": -0.1, "C173": -0.1, "C174": -0.1}, "homo_lumo_gap_eV": {"r²SCAN+rVV10": 2.81, "HSE06-D3(BJ)": 3.52}}, {"state": "the adsorbed complex", "is": "a minimum off the path, the lowest that was found with the gas whole, which may lie at another site", "energy_eV": -1.04, "lengths_Å": {"Y155–C169": 4.11, "Y155–C170": 4.31, "Y155–C172": 3.5, "Y155–C173": 2.57, "Y155–C174": 3.13, "Y155–O122": 2.44, "Y155–O115": 2.45}, "bonded_neighbours_Å": {"O115": "H136 0.97, Al111 1.87, Al101 2.00, Y155 2.45", "O122": "H142 0.98, Al108 1.87, Al101 1.97, Y155 2.44", "Y155": "O122 2.44, O115 2.45, O129 2.49, H192 2.46, C173 2.57, C161 2.61, C160 2.63, C156 2.67, C159 2.68, C157 2.73, C185 2.74", "C169": "H175 1.09, C174 1.40, C170 1.42", "C170": "C172 1.39, C169 1.42, C171 1.50", "C172": "H179 1.08, C170 1.39, C173 1.43", "C173": "H180 1.09, C172 1.43, C174 1.44, Y155 2.57", "C174": "H181 1.08, C169 1.40, C173 1.44"}, "hirshfeld_charges_e": {"O115": -0.25, "O122": -0.26, "C169": -0.1, "C170": -0.03, "C172": -0.09, "C173": -0.16, "C174": -0.11}, "gap_eV": {"r²SCAN+rVV10": 3.04, "HSE06-D3(BJ)": 3.45}, "dipole_e_Å": -0.51, "other_bonds_since_the_reactants": "O115–Y155, O122–Y155, O129–Y155 and Y155–H192 formed, and Y155–C182, Y155–C183, Y155–C186 and Y155–C187 parted"}, {"state": "the path's start", "is": "a minimum", "energy_eV": -0.97, "lengths_Å": {"H134–C169": 2.48, "Y155–O128": 3.72, "O113–H134": 0.96, "Y155–C169": 2.82, "Y155–C170": 2.87, "Y155–C172": 2.72, "Y155–C173": 2.63, "Y155–C174": 2.69}}, {"state": "the saddle", "is": "a saddle", "energy_eV": 0.31, "lengths_Å": {"H134–C169": 1.3, "Y155–O128": 2.52, "O113–H134": 1.43, "Y155–C169": 3.31, "Y155–C170": 4.1, "Y155–C172": 4.04, "Y155–C173": 3.2, "Y155–C174": 2.64}, "angles_deg": {"O113–H134–C169": 165, "Y155–C169–H134": 73, "C169–Y155–O128": 84, "C170–Y155–O128": 101, "C172–Y155–O128": 118, "C173–Y155–O128": 120, "C174–Y155–O128": 94}, "imaginary_wavenumber_per_cm": 861, "bonded_neighbours_Å": {"O113": "Al109 1.80, Al99 1.93", "O128": "H151 0.98, Al109 1.90, Al100 2.24, Y155 2.52", "H134": "C169 1.30", "Y155": "O128 2.52, 11 C at 2.61 to 2.78", "C169": "H175 1.10, H134 1.30, C170 1.46, C174 1.47", "C170": "C172 1.38, C169 1.46, C171 1.49", "C172": "H179 1.08, C170 1.38, C173 1.42", "C173": "H180 1.08, C174 1.39, C172 1.42", "C174": "H181 1.09, C173 1.39, C169 1.47, Y155 2.64"}, "hirshfeld_charges_e": {"O113": -0.32, "O128": -0.28, "H134": 0.06, "C169": -0.1, "C170": 0.02, "C172": -0.08, "C173": -0.05, "C174": -0.11}, "gap_eV": {"r²SCAN+rVV10": 3.49, "HSE06-D3(BJ)": 4.2}, "dipole_e_Å": 0.63}, {"state": "the path's end", "is": "a minimum", "energy_eV": -0.53, "lengths_Å": {"H134–C169": 1.1, "Y155–O128": 2.39, "O113–H134": 4.08, "Y155–C169": 5.0, "Y155–C170": 5.74, "Y155–C172": 5.8, "Y155–C173": 5.15, "Y155–C174": 4.63}, "bonded_neighbours_Å": {"O113": "Al109 1.83, Al99 1.99, Y155 2.24", "O128": "H151 0.98, Al109 1.87, Al100 2.00, Y155 2.39", "H134": "C169 1.10", "Y155": "O113 2.24, O128 2.39, O121 2.48, C161 2.58, C187 2.63, C186 2.63, C182 2.65, C185 2.69, C183 2.72, C160 2.80", "C169": "H175 1.10, H134 1.10, C170 1.50, C174 1.50", "C170": "C172 1.35, C171 1.49, C169 1.50", "C172": "H179 1.08, C170 1.35, C173 1.46", "C173": "H180 1.08, C174 1.35, C172 1.46", "C174": "H181 1.08, C173 1.35, C169 1.50"}, "hirshfeld_charges_e": {"O113": -0.39, "O128": -0.27, "H134": 0.05, "C169": -0.07, "C170": 0.01, "C172": -0.06, "C173": -0.04, "C174": -0.05}, "gap_eV": {"r²SCAN+rVV10": 2.83, "HSE06-D3(BJ)": 3.6}, "dipole_e_Å": -0.03, "other_bonds_since_the_reactants": "O113–Y155 and O121–Y155 formed, and Y155–C156, Y155–C157 and Y155–C159 parted"}, {"state": "the surface after the step", "is": "a minimum", "lengths_Å": {"Y155–O128": 2.35}, "stiff_vibrations_per_cm": [3460], "bonded_neighbours_Å": {"O113": "Al109 1.83, Al99 1.99, Y155 2.23", "O128": "H151 0.98, Al109 1.88, Al100 2.02, Y155 2.35", "Y155": "O113 2.23, O128 2.35, O121 2.52, C161 2.59, C187 2.63, C182 2.65, C186 2.67, C160 2.73, C183 2.75, C185 2.75"}, "hirshfeld_charges_e": {"O113": -0.39, "O128": -0.27}, "gap_eV": {"r²SCAN+rVV10": 3.0, "HSE06-D3(BJ)": 3.7}, "band_edges_from_the_vacuum_eV": {"r²SCAN+rVV10": {"highest_filled": -4.83, "lowest_empty": -1.83}, "HSE06-D3(BJ)": {"highest_filled": -5.24, "lowest_empty": -1.55}}, "dipole_e_Å": -0.04, "other_bonds_since_the_reactants": "O113–Y155 and O121–Y155 formed, and Y155–C156, Y155–C157 and Y155–C159 parted"}, {"state": "the leaving gas", "is": "a molecule of C₆H₈", "lengths_Å": {"H134–C169": 1.1}, "bonded_neighbours_Å": {"H134": "C169 1.10", "C169": "H175 1.10, H134 1.10, C174 1.50, C170 1.50", "C170": "C172 1.35, C171 1.49, C169 1.50", "C172": "H179 1.08, C170 1.35, C173 1.46", "C173": "H180 1.08, C174 1.35, C172 1.46", "C174": "H181 1.08, C173 1.35, C169 1.50"}, "hirshfeld_charges_e": {"H134": 0.06, "C169": -0.07, "C170": 0.01, "C172": -0.07, "C173": -0.06, "C174": -0.06}, "homo_lumo_gap_eV": {"r²SCAN+rVV10": 3.96, "HSE06-D3(BJ)": 4.77}}]}, "structures": {"about": "Positions in Å of the reacting groups and the atoms that hold them, with the vacuum along +z. The slab is periodic in its plane, so two bonded atoms may be printed a cell apart. The minima and saddles are r²SCAN+rVV10's.", "the path's start": "Al99 2.69 0.52 11.37; Al100 1.80 5.22 11.39; Al109 3.59 3.15 11.70; O113 2.38 2.07 12.60; O121 0.66 4.32 12.59; O128 3.19 4.65 12.66; H134 2.71 1.82 13.48; H151 3.93 5.28 12.67; Y155 3.04 4.20 16.34; C156 0.70 3.21 17.13; C157 0.81 4.45 17.82; C158 0.92 4.63 19.31; C159 0.67 5.48 16.86; C160 0.53 4.89 15.59; C161 0.55 3.48 15.76; H162 0.72 2.24 17.60; H163 1.47 5.54 19.57; H164 -0.07 4.70 19.77; H165 1.43 3.78 19.78; H166 0.68 6.54 17.06; H167 0.37 5.40 14.65; H168 0.41 2.75 14.97; C169 4.13 1.74 15.50; C170 3.17 1.34 16.45; C171 2.05 0.39 16.18; C172 3.55 1.90 17.69; C173 4.77 2.60 17.51; C174 5.13 2.51 16.15; H175 4.21 1.36 14.49; H176 1.26 0.82 15.54; H177 1.57 0.06 17.10; H178 2.42 -0.51 15.67; H179 3.03 1.76 18.63; H180 5.33 3.10 18.30; H181 6.04 2.89 15.70; C182 4.64 5.96 17.73; C183 5.44 5.69 16.60; C184 6.85 5.18 16.60; C185 4.73 6.14 15.47; C186 3.52 6.75 15.90; C187 3.48 6.64 17.31; H188 4.91 5.74 18.76; H189 7.54 5.99 16.89; H190 7.16 4.84 15.61; H191 7.00 4.36 17.31; H192 5.09 6.08 14.45; H193 2.78 7.24 15.28; H194 2.70 7.02 17.96", "the saddle": "Al99 2.67 0.56 11.44; Al100 1.76 5.23 11.34; Al109 3.54 3.10 11.81; O113 2.36 2.03 12.64; O121 0.69 4.29 12.54; O128 3.24 4.61 12.91; H134 2.73 1.72 13.98; H151 4.00 5.22 12.80; Y155 2.82 4.57 15.39; C156 0.85 3.30 16.68; C157 1.01 4.50 17.42; C158 1.39 4.58 18.86; C159 0.62 5.56 16.57; C160 0.23 5.03 15.32; C161 0.37 3.62 15.39; H162 1.05 2.31 17.05; H163 1.91 5.51 19.11; H164 0.50 4.53 19.50; H165 2.04 3.74 19.15; H166 0.59 6.61 16.84; H167 -0.17 5.58 14.48; H168 0.16 2.90 14.61; C169 3.34 1.32 15.05; C170 2.69 0.54 16.08; C171 1.74 -0.59 15.84; C172 3.05 1.03 17.32; C173 3.93 2.13 17.14; C174 4.13 2.32 15.78; H175 3.91 0.69 14.34; H176 0.78 -0.23 15.44; H177 1.52 -1.14 16.76; H178 2.14 -1.30 15.10; H179 2.68 0.67 18.28; H180 4.40 2.69 17.94; H181 4.95 2.90 15.37; C182 4.39 5.57 17.37; C183 5.32 5.38 16.30; C184 6.57 4.57 16.36; C185 4.93 6.25 15.26; C186 3.79 6.98 15.68; C187 3.48 6.58 17.00; H188 4.42 5.06 18.33; H189 7.39 5.17 16.77; H190 6.90 4.21 15.38; H191 6.46 3.69 17.01; H192 5.46 6.36 14.33; H193 3.26 7.75 15.13; H194 2.69 6.97 17.62", "the path's end": "Al99 2.67 0.56 11.47; Al100 1.80 5.23 11.34; Al109 3.57 3.08 11.71; O113 2.39 2.09 12.70; O121 0.69 4.22 12.57; O128 3.18 4.64 12.67; H134 0.18 -0.35 15.12; H151 3.95 5.24 12.73; Y155 2.12 3.46 14.45; C156 -0.26 2.40 16.68; C157 -0.41 3.47 17.57; C158 -0.40 3.37 19.06; C159 -0.47 4.65 16.80; C160 -0.36 4.33 15.44; C161 -0.23 2.90 15.35; H162 -0.15 1.35 16.96; H163 0.59 3.58 19.49; H164 -1.11 4.08 19.51; H165 -0.68 2.37 19.39; H166 -0.58 5.65 17.21; H167 -0.54 5.02 14.62; H168 -0.38 2.28 14.47; C169 0.69 -1.19 15.62; C170 0.22 -1.30 17.04; C171 -1.21 -1.48 17.41; C172 1.29 -1.16 17.85; C173 2.49 -0.97 17.04; C174 2.17 -0.98 15.73; H175 0.45 -2.10 15.03; H176 -1.83 -0.67 17.00; H177 -1.34 -1.49 18.49; H178 -1.61 -2.42 17.01; H179 1.27 -1.18 18.93; H180 3.49 -0.85 17.45; H181 2.85 -0.89 14.89; C182 3.13 2.73 16.79; C183 4.26 2.66 15.92; C184 5.07 1.44 15.61; C185 4.54 3.98 15.50; C186 3.61 4.86 16.11; C187 2.76 4.08 16.93; H188 2.66 1.89 17.28; H189 5.36 0.92 16.53; H190 6.00 1.71 15.09; H191 4.54 0.72 14.98; H192 5.36 4.28 14.88; H193 3.59 5.94 16.01; H194 1.92 4.45 17.51"}, "run_times": ["search for the step's paths with the learned potential PET-MAD and D3(BJ) (194 atoms): 11,105 s on 16 vCPUs (AMD EPYC).", "first guesses at the step's saddles with the learned potential PET-MAD and D3(BJ) (194 atoms): 954 s on 16 vCPUs (AMD EPYC).", "searches for saddles and their ends with a learned potential, and not DFT, 3 runs (194 atoms): 55 to 339 s each on one shared H100.", "turning groups about their bonds, with no energies: 5 s on 4 vCPUs (AMD EPYC).", "relaxations with a learned potential, and not DFT, 2 runs (180 to 194 atoms): 31 to 50 s each on one shared H100.", "checks of the proposed structures with the learned potential PET-MAD and D3(BJ), 2 runs (194 atoms): 138 to 901 s each on 8 vCPUs (AMD EPYC, Intel Xeon).", "r²SCAN+rVV10 relaxation in VASP, with the learned potential PET-MAD choosing the steps, 12 runs (154 to 194 atoms): 745 to 1,895 s each on 32 vCPUs (AMD EPYC, Intel Xeon).", "r²SCAN+rVV10 single point in VASP, after a rough start in RPBE, 15 runs (154 to 194 atoms): 422 to 1,576 s each on 32 vCPUs (AMD EPYC, Intel Xeon).", "r²SCAN+rVV10 relaxation of a molecule in VASP, with the learned potential PET-MAD choosing the steps, 3 runs (14 to 40 atoms): 271 to 3,163 s each on 8 vCPUs (AMD EPYC).", "r²SCAN+rVV10 single point of a molecule in VASP, after a rough start in RPBE, 3 runs (14 to 40 atoms): 263 to 1,163 s each on 8 vCPUs (AMD EPYC).", "r²SCAN+rVV10 search for saddles and their ends in VASP, with the learned potential PET-MAD choosing the steps (194 atoms): 16,862 s on 32 vCPUs (Intel Xeon).", "search for the lowest product with the learned potential PET-MAD and D3(BJ) (194 atoms): 715 s on 16 vCPUs (Intel Xeon).", "relaxations with the learned potential PET-MAD and D3(BJ) (180 atoms): 349 s on 16 vCPUs (AMD EPYC).", "rev-vdW-DF2 single point in VASP, after a rough start in RPBE, 6 runs (154 to 194 atoms): 317 to 1,047 s each on 16 vCPUs (AMD EPYC, Intel Xeon).", "RPBE single point in VASP, after a rough start in RPBE, 6 runs (154 to 194 atoms): 256 to 688 s each on 16 vCPUs (AMD EPYC, Intel Xeon).", "HSE06-D3(BJ) single point in VASP, after a rough start in RPBE, 6 runs (154 to 194 atoms): 426 to 4,464 s each on 32 vCPUs (AMD EPYC, Intel Xeon).", "rev-vdW-DF2 single point of a molecule in VASP, after a rough start in RPBE, 2 runs (14 to 40 atoms): 186 to 577 s each on 8 vCPUs (Intel Xeon).", "RPBE single point of a molecule in VASP, after a rough start in RPBE, 2 runs (14 to 40 atoms): 126 to 251 s each on 8 vCPUs (AMD EPYC).", "HSE06-D3(BJ) single point of a molecule in VASP, after a rough start in RPBE, 2 runs (14 to 40 atoms): 47 to 536 s each on 8 vCPUs (AMD EPYC, Intel Xeon).", "r²SCAN+rVV10 force constants by finite differences in VASP, 5 runs (154 to 194 atoms): 3,607 to 18,684 s each on 32 vCPUs (AMD EPYC, Intel Xeon).", "r²SCAN+rVV10 force constants by finite differences in VASP, 2 runs (14 to 40 atoms): 3,257 to 11,691 s each on 8 vCPUs (AMD EPYC, Intel Xeon)."]}